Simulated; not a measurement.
{"formula": "Sr3MgAl8", "space_group": "R3m", "property": "electric field gradients and quadrupole couplings", "method": {"name": "r²SCAN", "program": "dft", "known_error": "In our tests on 74 crystals, 83 quadrupole couplings of various elements lay typically 10% from the measured ones, and within 25% four times in five, though small ones can be far off."}, "notes": ["The gradients are for atoms at rest. Vzz is the tensor's principal value of largest size. A coupling is the size of eQVzz/h, for the isotope's tabulated quadrupole moment Q (Stone, IAEA, INDC(NDS)-0833, 2021). A site's number counts its element's sites in the structure's order."], "caution": "Some of these results are doubtful; see the notes after them.", "values": {"sites": {"Sr1": {"Vzz_1e21_V_per_m2": 1.15, "asymmetry": 0.0, "isotope": "87Sr", "quadrupole_coupling_size_MHz": 8.52, "highest_NQR_line_MHz": 1.42}, "Sr2": {"Vzz_1e21_V_per_m2": -0.14, "asymmetry": 0.0, "isotope": "87Sr", "quadrupole_coupling_size_MHz": 1.05, "highest_NQR_line_MHz": 0.175}, "Sr3": {"Vzz_1e21_V_per_m2": -1.02, "asymmetry": 0.0, "isotope": "87Sr", "quadrupole_coupling_size_MHz": 7.53, "highest_NQR_line_MHz": 1.25}, "Mg": {"Vzz_1e21_V_per_m2": -0.21, "asymmetry": 0.0, "isotope": "25Mg", "quadrupole_coupling_size_MHz": 0.992, "highest_NQR_line_MHz": 0.298}, "Al1": {"Vzz_1e21_V_per_m2": -0.36, "asymmetry": 0.0, "Vzz_axis": "along c", "isotope": "27Al", "quadrupole_coupling_size_MHz": 1.27, "highest_NQR_line_MHz": 0.38}, "Al2": {"Vzz_1e21_V_per_m2": 1.46, "asymmetry": 0.0, "Vzz_axis": "along c", "isotope": "27Al", "quadrupole_coupling_size_MHz": 5.17, "highest_NQR_line_MHz": 1.55}, "Al3": {"Vzz_1e21_V_per_m2": -0.9, "asymmetry": 0.8, "Vzz_axis": "at right angles to c", "isotope": "27Al", "quadrupole_coupling_size_MHz": 3.19, "highest_NQR_line_MHz": 0.873}, "Al4": {"Vzz_1e21_V_per_m2": -0.83, "asymmetry": 0.15, "Vzz_axis": "at 66° to its shortest bond (to Al)", "isotope": "27Al", "quadrupole_coupling_size_MHz": 2.93, "highest_NQR_line_MHz": 0.876}}}, "structure": {"cell": {"a": 5.751, "c": 28.091}, "sites": [["Sr", "3a", 0, 0, 0], ["Sr", "3a", 0, 0, 0.1259], ["Sr", "3a", 0, 0, 0.5034], ["Mg", "3a", 0, 0, 0.628], ["Al", "3a", 0, 0, 0.3144], ["Al", "3a", 0, 0, 0.8131], ["Al", "9b", 0.1667, 0.8333, 0.395], ["Al", "9b", 0.1671, 0.8329, 0.8989]], "relaxed_in": "r²SCAN", "starting_structure": "a calculated one from the Alexandria database"}, "ground_state": {"method": "r²SCAN", "program": "dft", "energy_above_hull_meV_per_atom": 73, "magnetic_order": "none"}, "notes_on_the_results": {"notes": ["By Löwdin's projections, Al2's p orbital along the axis of Vzz holds 0.60 electrons, and the two across it 0.77 each on average; Al3's p orbital along the axis of Vzz holds 0.79 electrons, and the two across it 0.72 each on average; Al4's p orbital along the axis of Vzz holds 0.79 electrons, and the two across it 0.72 each on average. These counts move charge from anions to cations, so they compare only between sites with like neighbours, and to about 0.03 electron. In our tests an imbalance of under 0.2 electron followed the gradient poorly.", "At Sr1, Sr2, Sr3 and Mg, a coarser mesh of k-points may change the gradient by up to a quarter, or by 0.04 × 10²¹ V/m² where it is small.", "Where the asymmetry is near 1, Vzz's sign and axis say little."]}, "run_times": {"this_property": ["r²SCAN single point with electric field gradients (12 atoms, 864 k-points): 11 s on 16 vCPUs (AMD EPYC).", "r²SCAN single point with electric field gradients (12 atoms, 392 k-points): 17 s on 4 vCPUs (AMD EPYC).", "r²SCAN single point (12 atoms, 392 k-points): 22 s on 4 vCPUs (AMD EPYC).", "Together these used 5.5 vCPU-minutes."]}}